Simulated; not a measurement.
{"formula": "RhPd2Sb4", "space_group": "C2/m", "property": "orbital make-up of the electronic states", "method": {"name": "r²SCAN, with Löwdin's projections of the states", "program": "our DFT code", "known_error": "In our tests on 61 crystals, our DFT code and VASP agreed within 0.05 eV on a centre and 1 point on a share nine times in ten, but another choice of orbitals often changes a share by 10 to 60% of itself, and typically moves a centre by 0.1 eV, or by 0.3 for an early metal's d and 0.7 for a metal's p."}, "notes": ["Our DFT code projects the states on free atoms' orbitals, made orthogonal by Löwdin's method, and our own script averages over energy, so counts and shares are approximate.", "A shell's centre is the mean energy of the middle 80% of its filled states, over all its element's atoms, and its marks are the means around their 10% and 90% points. Its count includes its share of the bonds, so a formally empty shell has one too.", "Energies are from the Fermi level, and states are counted down to −12 eV, or −17 for Sb 5s and Sb 5p. A shell may have gaps between its marks, so its centre is a mean and needn't be a level. Weight in a distant band can pull a mark far out, and the centre too.", "Densities of states are of both spins, and are converged to about 5%, except beside narrow peaks and in dips. Those at the Fermi level are averaged over about 0.1 eV, so beside a steep edge they take in its tail.", "The rest of the states lies in shells that aren't named, such as most elements' outer s, or in no orbital, as between the atoms. Most metals' empty p shells aren't projected on, so their neighbours' counts and shares take in part of that weight.", "These states are calculated without spin–orbit coupling, which would split Sb 5p."], "values": {"filled_shells": {"Rh 4d": {"electrons_per_atom": 8.5, "centre_eV": -2.97, "lower_mark_eV": -5.2, "upper_mark_eV": -1.3}, "Pd 4d": {"electrons_per_atom": 9.3, "centre_eV": -3.7, "lower_mark_eV": -5.3, "upper_mark_eV": -2.1}, "Sb 5s": {"electrons_per_atom": 1.7, "centre_eV": -9.59, "lower_mark_eV": -11.3, "upper_mark_eV": -4.0}, "Sb 5p": {"electrons_per_atom": 3.2, "centre_eV": -3.47, "lower_mark_eV": -6.3, "upper_mark_eV": -0.8}}, "states_at_the_fermi_level_per_eV_per_atom": 0.37, "mean_states_per_eV_per_atom_in_ranges_from_the_fermi_level": {"−1.5 to 0 eV": 0.49, "−0.3 to 0 eV": 0.34, "0 to 0.3 eV": 0.42, "0 to 1.5 eV": 0.43}, "shares_at_the_fermi_level_percent": {"Sb 5p": 58, "Pd 4d": 15, "Rh 4d": 15, "Sb 5s": 7, "the rest": 5}, "states_at_the_fermi_level_per_eV_per_atom_of_its_element": {"Rh 4d": 0.39, "Pd 4d": 0.19, "Sb 5s": 0.044, "Sb 5p": 0.37}}, "structure": {"cell": {"a": 12.598, "b": 4.057, "c": 6.786, "beta": 119.71}, "sites": [["Rh", "2a", 0, 0, 0], ["Pd", "4i", 0.2647, 0, 0.2849], ["Sb", "4i", 0.106, 0, 0.4533], ["Sb", "4i", 0.3699, 0, 0.023]], "relaxed_in": "r²SCAN", "starting_structure": "a calculated one from the Alexandria database"}, "ground_state": {"method": "r²SCAN", "program": "our DFT code", "energy_above_hull_meV_per_atom": 50, "magnetic_order": "none"}, "notes_on_the_results": {"notes": ["Within 1.5 eV of the Fermi level the density of states, per eV and atom and averaged over about 0.1 eV, is highest (0.60) at −1.45 eV. Within 1.5 eV of the Fermi level it is lowest (0.34) at −0.15 eV."]}, "run_times": {"this_property": ["Our DFT code, r²SCAN single point with density of states (7 atoms, 486 k-points, 3,179-point k-mesh for the density of states): 40 s on 16 vCPUs (AMD EPYC)."]}}